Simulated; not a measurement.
{"formula": "Cs2GaVBr6", "space_group": "Fm-3m", "property": "effective masses", "method": {"name": "r²SCAN+U+rVV10 without spin–orbit coupling or phonons, as the bare bands' conductivity masses, averaged over each edge's carriers at 300 K", "program": "The DFT code and BoltzTraP2 26.3.1"}, "notes": ["The distance to the next band is the least at one k-point, among the states within 0.1 eV of the edge.", "The masses are averaged over magnetic domains.", "The moments are held in their order, which a real crystal may have lost at 300 K. Another order, even of nearly the same energy, can halve or double a heavy mass.", "These masses can depend strongly on the U, and with the same U two codes differed by a quarter in one of our tests. Real carriers in such a crystal may hop as small polarons, which are left out.", "The remaining notes are on the crystal's structure and ground state.", "In our tests on five chlorides and bromides, the gap in r²SCAN with a U was up to 1.5 eV too narrow.", "r²SCAN+U+rVV10 can choose the wrong magnetic order, or give one to a crystal that really has none."], "caution": "Some of these results are doubtful; see the notes after them.", "structure": {"cell": {"a": 10.947}, "sites": [["Cs", "8c", 0.25, 0.25, 0.25], ["Ga", "4a", 0, 0, 0], ["V", "4b", 0.5, 0.5, 0.5], ["Br", "24e", 0.2662, 0, 0]], "relaxed_in": "r²SCAN+U+rVV10 (U = 1 eV on V)", "starting_structure": "a calculated one from the Alexandria database"}, "values": {"electron_mass_mₑ": 29, "electron_density_of_states_mass_mₑ": 9.1, "effective_density_of_conduction_states_at_300_K_per_cm3": 6.9e+20, "distance_to_the_next_conduction_band_of_its_spin_eV": 0.99, "hole_mass_mₑ": 0.53, "hole_density_of_states_mass_mₑ": 0.93, "effective_density_of_valence_states_at_300_K_per_cm3": 2.3e+19, "distance_to_the_next_valence_band_of_its_spin_eV": 0.46}, "ground_state": {"method": "r²SCAN+U+rVV10", "program": "dft", "energy_above_hull_meV_per_atom": 127, "magnetic_order": "antiferromagnetic"}, "notes_on_the_results": {"notes": ["The gap of these bands, 0.91 eV, is well under HSE06's, 1.71, but HSE06 can overstate the gaps of such compounds, so either may be the nearer.", "The magnetic cell is twice as large as the crystal's primitive cell. That folds the bands, so the next band can be the same one, brought from another wavevector."], "on_the_method": {"known_error": "We have no test on magnets or on bands as narrow as its electrons', whose masses depend strongly on the functional and the U, and whose real carriers often hop as small polarons."}}, "run_times": {"this_property": ["r²SCAN+U+rVV10 single point with band energies, 5 runs (20 atoms, 64 k-points, spin-polarised): from 43 s (bands at 25 k-points) to 7.8 min (bands at 271 k-points) on 16 vCPUs (Intel Xeon), summing to 20 min.", "BoltzTraP2, band interpolation and Boltzmann transport (20 atoms, 6 bands, 451 irreducible k-points): 5 s on 4 vCPUs (AMD EPYC).", "Together these used 5.5 vCPU-hours."]}}